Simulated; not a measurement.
{"material": "amorphous H₃₂N₃₁B₂₂Si₁₅ at 1.967 g/cm³", "nominal_atomic_percent": {"B": 22.0, "H": 32.0, "N": 31.0, "Si": 15.0}, "how_its_cells_were_made": "Learned potentials (NEPs) cooled 6 melts of about 130 atoms (starting temperature 3200 to 4000 K) at 6.9 to 34 K/ps, at the stated density. Of several coolings of each, the amorphous one of lowest energy was annealed by the learned potential PET-MAD. The amorphous ones were 6 from the NEP fitted to PBEsol. VASP, in r²SCAN+rVV10 without spin, then relaxed each glass's atoms at 0 K. Springs hindered gas molecules from forming while it was hot. The density is an input. So fast a quench leaves far more dangling bonds than a real film has, and the composition may really crystallise or unmix.", "remarks": ["Some of these results are doubtful; see the notes after them."], "cell": "Number 1 of 6. One cell's values scatter about the glass's.", "atoms_in_the_cell": {"B": 29, "H": 42, "N": 41, "Si": 20}, "structure": {"method": "A learned potential's quench, last relaxed in r²SCAN+rVV10 by our DFT code.", "cubic_cell_side_angstrom": 10.799, "positions_angstrom": {"B": [[3.17, 6.51, 5.05], [8.38, 5.84, 5.33], [0.34, 10.66, 9.39], [0.07, 10.2, 1.02], [5.78, 3.86, 9.82], [1.73, 1.8, 8.68], [0.58, 3.66, 7.53], [8.4, 1.13, 2.43], [9.83, 10.08, 3.43], [6.04, 2.75, 8.51], [3.44, 8.26, 0.4], [7.22, 1.13, 4.68], [10.51, 1.26, 7.38], [8.99, 7.26, 7.69], [1.78, 1.06, 0.25], [3.34, 2.89, 10.17], [2.23, 3.1, 1.57], [2.09, 6.98, 0.54], [5.12, 0.03, 4.98], [9.4, 8.37, 5.37], [3.5, 1.75, 4.43], [5.5, 2.2, 6.08], [9.86, 3.96, 0.67], [7.05, 7.12, 5.94], [9.29, 5.79, 9.81], [9.65, 9.68, 7.65], [8.45, 9.85, 1.29], [4.85, 8.37, 5.38], [6.97, 8.22, 10.67]], "H": [[2.14, 8.25, 0.13], [5.61, 5.81, 6.66], [1.81, 6.39, 10.34], [3.91, 8.55, 10.15], [9.81, 2.16, 9.17], [9.26, 1.69, 1.82], [10.57, 8.28, 5.54], [6.51, 3.6, 10.79], [6.53, 9.72, 7.13], [9.44, 7.18, 2.43], [1.11, 5.07, 3.69], [5.67, 9.81, 0.44], [5.74, 2.83, 2.51], [3.27, 8.9, 7.99], [1.58, 4.33, 7.35], [7.41, 10.62, 9.18], [3.37, 2.88, 4.09], [6.17, 1.56, 8.7], [3.61, 4.93, 7.78], [0.11, 4.13, 8.54], [2.28, 5.87, 5.54], [4.99, 10.32, 8.88], [10.15, 2.8, 0.67], [3.49, 9.03, 1.32], [4.98, 0.32, 2.3], [2.36, 6.6, 8.02], [7.67, 4.29, 2.71], [4.28, 6.87, 8.69], [9.09, 9.8, 6.6], [5.24, 8.06, 2.7], [1.87, 9.0, 4.19], [10.8, 5.67, 5.55], [6.47, 7.51, 0.7], [1.46, 8.23, 6.58], [8.94, 5.92, 4.27], [2.0, 10.42, 6.19], [5.73, 1.44, 0.29], [5.88, 4.41, 4.32], [2.89, 3.16, 6.24], [7.93, 2.03, 10.55], [7.17, 6.05, 4.99], [6.91, 8.73, 2.76]], "N": [[8.91, 9.22, 4.31], [3.32, 6.43, 3.63], [6.28, 8.12, 5.2], [4.29, 9.65, 5.03], [3.9, 7.37, 5.92], [8.5, 4.59, 6.19], [6.48, 10.72, 4.56], [9.47, 8.44, 8.36], [8.58, 7.32, 6.19], [2.63, 0.72, 3.9], [10.72, 0.38, 3.93], [4.32, 3.94, 10.4], [6.89, 2.09, 5.69], [10.44, 10.76, 8.1], [8.34, 1.41, 3.82], [9.44, 1.67, 6.39], [10.72, 9.73, 10.44], [10.35, 3.32, 4.51], [6.3, 5.22, 9.24], [5.21, 3.0, 7.21], [10.24, 4.75, 1.8], [1.22, 2.66, 2.53], [9.88, 6.83, 10.63], [8.17, 8.96, 0.19], [8.81, 6.07, 8.45], [5.35, 5.39, 1.97], [7.59, 0.13, 1.71], [2.94, 2.56, 8.84], [6.41, 6.32, 7.06], [0.79, 2.13, 7.64], [9.8, 9.86, 1.97], [7.67, 3.26, 8.17], [3.62, 6.77, 0.9], [2.69, 4.45, 1.71], [6.49, 8.17, 9.3], [4.58, 1.35, 5.29], [1.38, 0.8, 9.69], [1.16, 0.29, 1.35], [9.17, 4.43, 10.32], [1.18, 6.86, 1.76], [2.61, 2.24, 0.49]], "Si": [[4.54, 6.82, 2.45], [2.6, 10.08, 4.88], [8.14, 2.83, 6.56], [7.16, 9.2, 4.13], [10.35, 4.33, 6.01], [0.17, 3.84, 3.06], [10.32, 6.49, 1.48], [6.34, 9.78, 8.6], [7.49, 5.05, 7.95], [5.94, 0.28, 1.17], [3.59, 3.48, 7.49], [5.73, 6.71, 8.75], [1.25, 0.98, 2.94], [2.73, 7.77, 7.2], [9.82, 1.67, 4.7], [9.58, 8.47, 10.1], [8.63, 2.91, 9.61], [2.09, 5.74, 2.66], [6.2, 4.19, 2.88], [4.09, 5.0, 0.83]]}}, "density": {"method": "It's an input.", "g_per_cm3": 1.97}, "pressure": {"method": "The static pressure at that density, in r²SCAN+rVV10 by our DFT code.", "known_error": "It was within 1.5 GPa of VASP's in 19 films. It depends on the quench, and isn't a prediction of a deposited film's stress.", "gpa": 0.7}, "thermal_conductivity": {"method": "Calculated by the harmonic theory of Allen and Feldman, in r²SCAN+rVV10 without spin, by our plane-wave PAW DFT code. That relaxed the cell's atoms again at its volume, to 0.003 eV/Å, and found its force constants by perturbation theory, at 500 eV and the k-point (¼, ¼, ¼). They were interpolated to 4×4×4 wavevectors, with the long-ranged forces of the Born charges. A mode's diffusivity sums its couplings to the others by the heat flux, and we gave that sum's delta function a Gaussian's standard deviation of 1.9 meV, which is four spacings of the lower half of the modes. The modes have Bose–Einstein statistics, and the structure is frozen at every temperature. Anharmonicity, the long free paths of sound waves, any electrons' heat and a film's interfaces are left out.", "known_error": "It failed its check, and can read far too low. For 17 films of silicon nitride, silicon and carbon at room temperature, it gave a median 0.7 of the measured value, and 0.4 to 1.0 for eight in ten. It told them apart no better than one constant does. Hydrogenated silicon came out at a third of the measured value, and a bulk diamond-like carbon at under a tenth. Three carbon films read 0.8 to 1.5 at room temperature, and 0.4 to 0.9 at 100 K.", "at_300_k_w_per_m_k": 0.754, "along_x_y_and_z_at_300_k_w_per_m_k": [0.669, 0.809, 0.784], "by_temperature_w_per_m_k": {"100 K": 0.308, "150 K": 0.458, "200 K": 0.578, "250 K": 0.675, "300 K": 0.754, "400 K": 0.872, "500 K": 0.952, "600 K": 1.01}}, "dielectric_response": {"method": "Perturbation theory in r²SCAN+rVV10 by our DFT code, on a shifted 2×2×2 mesh, with the ions' part from the harmonic modes at Γ. One soft mode can dominate that part in a cell.", "known_error": "These weren't checked against measurements, and defect levels in a quenched cell's gap can inflate them. In 16 cells the electronic constant was a median 7% above that of a method in VASP, and the static one 11%.", "electronic_dielectric_constant": 3.56, "static_dielectric_constant": 5.58, "mean_born_charges_e": {"B": 1.73, "H": -0.37, "N": -2.16, "Si": 2.7}}, "notes_on_the_results": {"remarks": ["The cells together hold free molecules, which a real film might lose: 1 H6Si2."]}, "run_times": ["r²SCAN+rVV10 relaxation, perturbation theory with a field and Allen–Feldman sums in our DFT code (132 atoms): 744 s on 16 vCPUs (AMD EPYC)."]}